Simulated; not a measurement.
{"formula": "Ba3AlO4", "space_group": "Pnma", "property": "lattice thermal conductivity", "of": {"temperature_K": 300}, "method": {"name": "the phonons' Boltzmann equation with three-phonon, four-phonon and isotope scattering but none by electrons or spins, and wave-like tunnelling between branches, on forces from r²SCAN", "program": "The DFT code, phono3py 4.13 and FourPhonon 1.3, with our own scripts for the force constants", "known_error": "In our test of r²SCAN near 300 K on 44 crystals that are bonded in three dimensions, it lay typically 13% above single crystals' measured values and 50% above polycrystals', and one in ten was off by a factor of 2. None of those was a metal or a magnet, or held hydrogen."}, "notes": ["The crystal is taken as perfectly ordered, and any mixing of its elements on one kind of site, as in a solid solution, would usually lower the conductivity, and greatly if their masses differ widely.", "The conductivity is a mean over directions, for the perfect lattice as it is at 0 K, whether or not that survives to this temperature.", "The force constants were fitted to the forces in 46 randomly displaced supercells, without the long-range forces of Born charges, which need a gap.", "The forces are those of the ferromagnetic state that was calculated, at 0 K. Heat that the spins carry is left out, and so is their scattering of phonons. That scattering would lower the lattice's part, above all where the spins are disordered.", "In r²SCAN the crystal has no gap, or one of under 0.1 eV. Heat that electrons carry, which is most of a good metal's, is left out, and so is their scattering of phonons. In our test, InAs, InSb and black phosphorus, whose calculated gaps are under 0.1 eV, came within 13% of their measured conductivities. Cu, TiC and θ-TaN came within 15% of the lattice's part in published calculations that have that scattering, but W was 4 times as high. Al was about 2 to 3.5 times as high as published even without it. TiN, HfN, TaC and NbC, which were checked for their high values, were 4 to 9 times as high as published lattice parts.", "The strongest bonds set the cubic forces' share, which says little of a loosely held atom.", "The carriers' medians are weighted by the heat that each mode carries, and that of the free path needn't be the product of the other two. These medians follow whichever modes still carry the heat, so more scattering can raise them.", "Branches are counted from the lowest at each wavevector.", "The phonons' mesh has 175 wavevectors, and a listed mode's share of the heat is that of all its equivalent wavevectors together. The modes nearest Γ also stand for the longer waves that the mesh misses, so their shares, and those of the lowest frequencies, depend on the mesh.", "Tunnelling between branches is in the conductivity, and is left out of the shares of the heat and of the medians.", "The grains' walls are taken to scatter every phonon. The values by axis within one grain have the bulk crystal's tunnelling.", "An element's sites are numbered in the order in which the structure lists them.", "The heat capacity and the diffusivity too are the vibrations' alone.", "The supercells' electrons are smeared by 0.2 eV, which weakens any anomaly that comes from the Fermi surface.", "Wavevectors q are in the reciprocal axes of the conventional cell.", "The remaining notes are on the crystal's structure and ground state.", "Without a U, r²SCAN can turn an insulating oxide or halide with moments into a metal.", "r²SCAN can give a metal moments that are too large, or that the real one lacks, and can choose the wrong order."], "caution": "The crystal's structure or ground state is in some doubt; see the notes after the results.", "values": {"conductivity_W_per_m_K": 1.5, "conductivity_by_axis_W_per_m_K": {"a": 1.5, "b": 1.6, "c": 1.5}, "isotopically_pure_conductivity_W_per_m_K": 1.5, "conductivity_in_100_nm_grains_W_per_m_K": 1.2, "conductivity_by_axis_within_one_100_nm_grain_W_per_m_K": {"a": 1.2, "b": 1.3, "c": 1.1}, "frequency_below_which_heat_is_carried_in_100_nm_grains_cm-1": {"50%": 44, "90%": 174}, "percent_of_heat_by_the_lowest_three_branches_in_100_nm_grains": 68, "lattice_thermal_diffusivity_mm2_per_s": 0.87, "isochoric_heat_capacity_MJ_per_m3_K": 1.76, "heat_carriers": {"median_free_path_nm": 26, "median_speed_km_per_s": 2.2, "median_lifetime_ps": 9.7, "percent_of_heat_capacity_that_carries_half_the_heat": 0.54}, "frequency_below_which_heat_is_carried_cm-1": {"50%": 38, "90%": 117}, "percent_of_heat_by_frequency_cm-1": {"0 to 25": 22, "25 to 50": 50, "50 to 75": 13, "75 to 100": 3, "100 to 125": 3, "125 to 150": 1, "150 to 175": 1, "175 to 200": 1, "200 to 225": 1, "225 to 250": 0, "over 250": 5}, "percent_of_heat_by_branch": {"1": 30, "2": 23, "3": 23, "4": 3, "5": 1, "6": 1, "7 to 96": 19}, "modes_that_carry_the_most_heat": [{"branch": 3, "at": "q = (0, 0, 1/7)", "equivalent_wavevectors": 2, "frequency_cm-1": 27, "speed_km_per_s": 4.0, "lifetime_ps": 27, "percent_of_heat": 4.2}, {"branch": 1, "at": "q = (1/5, 0, 0)", "equivalent_wavevectors": 2, "frequency_cm-1": 15, "speed_km_per_s": 2.4, "lifetime_ps": 60, "percent_of_heat": 3.4}, {"branch": 3, "at": "q = (1/5, 0, 1/7)", "equivalent_wavevectors": 4, "frequency_cm-1": 39, "speed_km_per_s": 4.0, "lifetime_ps": 12, "percent_of_heat": 3.3}, {"branch": 3, "at": "q = (0, 1/5, 0)", "equivalent_wavevectors": 2, "frequency_cm-1": 37, "speed_km_per_s": 4.3, "lifetime_ps": 14, "percent_of_heat": 3.3}, {"branch": 1, "at": "q = (0, 0, 1/7)", "equivalent_wavevectors": 2, "frequency_cm-1": 17, "speed_km_per_s": 2.5, "lifetime_ps": 53, "percent_of_heat": 3.3}, {"branch": 1, "at": "q = (1/5, 1/5, 1/7)", "equivalent_wavevectors": 8, "frequency_cm-1": 27, "speed_km_per_s": 2.2, "lifetime_ps": 17, "percent_of_heat": 2.7}, {"branch": 3, "at": "q = (1/5, 0, 0)", "equivalent_wavevectors": 2, "frequency_cm-1": 27, "speed_km_per_s": 4.2, "lifetime_ps": 16, "percent_of_heat": 2.6}, {"branch": 3, "at": "q = (0, 1/5, 1/7)", "equivalent_wavevectors": 4, "frequency_cm-1": 47, "speed_km_per_s": 3.9, "lifetime_ps": 8.1, "percent_of_heat": 2.4}], "heat_capacity_weighted_anharmonic_linewidth_percent_of_frequency": 4.0, "cubic_forces_at_classical_thermal_displacements_percent_of_harmonic": 19, "four_phonon_percent_of_heat_carrying_phonons_scattering": 9, "tunnelling_percent_of_conductivity": 16}, "structure": {"cell": {"a": 10.507, "b": 8.211, "c": 7.282}, "sites": [["Ba", "4c", 0.0366, 0.25, 0.0955], ["Ba", "8d", 0.1629, 0.0264, 0.6039], ["Al", "4c", 0.3951, 0.25, 0.8113], ["O", "4c", 0.231, 0.25, 0.8702], ["O", "4c", 0.4866, 0.25, 0.0173], ["O", "8d", 0.0722, 0.5664, 0.1962]], "relaxed_in": "r²SCAN", "starting_structure": "a calculated one from the Materials Project"}, "ground_state": {"method": "r²SCAN", "program": "dft", "energy_above_hull_meV_per_atom": 0, "magnetic_order": "ferromagnetic", "kind_of_order_is_decided_in_this_method": false}, "notes_on_the_results": {"notes": ["The conductivity would be 9% higher without four-phonon scattering, and unchanged in the relaxation-time approximation.", "Our own correction for the longest sound waves, which phono3py's mesh samples poorly, gives 16% of the conductivity.", "Tunnelling isn't calculated again for the mean values without four-phonon scattering, with one isotope of each element and in grains, but is held at 0.24 W/(m K).", "By the fitted force constants, the lowest optical mode at Γ is 54 cm⁻¹, with 100% of its kinetic energy on Ba (95% on Ba2); and the lowest mode of the waves that double the cell, at q = (1/2, 0, 0), is 39 cm⁻¹, moving the atoms mostly along c, with 86% of its kinetic energy on Ba (57% on Ba2 and 29% on Ba1) and 10% on O. Under 40 cm⁻¹ the fit can be off by tens of cm⁻¹, and can hide a weak instability.", "A separate calculation of its harmonic spectrum, by frozen waves, found no imaginary mode at its own wavevectors.", "The remaining notes are on the crystal's structure and ground state.", "The magnetic order is undecided, since no order with opposed spins was tried."]}, "run_times": {"this_property": ["Drawing of randomly displaced supercells: 3 s on 4 vCPUs (AMD EPYC).", "r²SCAN single point, 50 runs (spin-polarised): from 91 s (96 atoms, 12 k-points) to 11 min (160 atoms, 18 k-points) on 16 vCPUs (AMD EPYC), summing to 3.5 h.", "phono3py and FourPhonon, phonon Boltzmann transport with three-phonon scattering and randomly sampled four-phonon processes, after a fit of force constants to given forces (32 atoms, 175 three-phonon q-points): 6.6 min on 16 vCPUs (AMD EPYC).", "Together these used 57 vCPU-hours."]}}